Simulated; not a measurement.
{"material": "amorphous SiO₂/largely crystalline HfO₂ with an oxide layer of 50% Y and 50% Zr", "family": "dipole layers between amorphous silica and largely crystalline hafnia", "design": {"dopant": "Y", "codopant": "Zr", "share": 50}, "added_cations_1e14_per_cm2": {"Y": 3.63, "Zr": 3.63}, "method": "Learned potentials made this structure. NEP89 quenched the two films, and PET-MAD relaxed them, and then, with every mass set to 25 u, melted the middle of the stack at 5000 K, held it at 3200 K for 4.5 ps, cooled it to 1400 K in 9 ps and then to 100 K, and relaxed it. r²SCAN at 500 eV (PAW, Γ point, dipole correction) then relaxed it for up to 12 steps, towards 0.12 eV/Å. Atoms tagged 0 stayed where the potentials put them, and those tagged 2 moved as one body. The undoped stacks' and crystalline oxides' values were calculated beforehand in the DFT code, with the same PAW files. A threshold shift is the vacuum step of a blank, which is the same stack with a layer of HfO₂, less this stack's.", "check_against_measurements": "This method missed its check: for six elements, differences between mean shifts were 0.32 V off, where 0.25 was allowed and predicting no change gives 0.44. That supports a large change's direction, and not its size. The other quantities are unchecked. Measured with Y alone, in other stacks: −0.14 V for 0.1 nm of its oxide, and −0.22 V for 0.7 nm (Zheng et al., IEEE Transactions on Electron Devices, 2022). No measured shift was compared for Zr.", "limits": "There is no silicon channel, gate metal or fixed charge, and the layer was put at the interface by hand. The potentials have no explicit long-range electrostatics. PET-MAD's energies favour large dipoles more than r²SCAN's do, so it probably exaggerates differences between layers. The slab's free faces can set its gap. The melt's height is fixed by an assumed volume for each oxide, which the added thickness mostly repeats.", "note": "This is one small glass. Its step scatters from glass to glass by 0.6 to 1.2 V, depending on the layer, so only the mean of many is a prediction. A state's shares are as the DFT code divides it among the atoms, and another division would give other shares.", "zero_of_the_shifts": "The blank only adds HfO₂ to HfO₂, which should shift nothing, yet its vacuum step lies 0.26 ± 0.05 V from that of the stack with no layer, for an unknown cause. So the zero of these shifts is unsure by about that much, and those from the blank were mostly more negative than the measured ones.", "threshold_shift_of_all_cells_V": {"mean": -0.286, "standard_error": 0.068, "cells": 128, "mean_from_the_stack_with_no_layer": -0.021}, "r2SCAN": {"vacuum_step_hafnia_less_silica_eV": -1.239, "slab_gap_eV": 4.249, "highest_filled_state_shares": {"Si": 0.01, "O": 0.95, "Hf": 0.02, "Zr": 0.01, "Y": 0.01}, "lowest_empty_state_shares": {"Si": 0.0, "O": 0.38, "Hf": 0.6, "Zr": 0.01, "Y": 0.0}, "threshold_shift_V": -0.289, "largest_force_left_eV_per_angstrom": 0.235, "dopants": {"Y": {"effective_coordination_number": 5.47, "oxygen_bond_angstrom": 2.273, "share_of_its_oxygens_on_Si": 0.36, "share_of_its_oxygens_on_Hf": 0.64}, "Zr": {"effective_coordination_number": 4.55, "oxygen_bond_angstrom": 2.047, "share_of_its_oxygens_on_Si": 0.47, "share_of_its_oxygens_on_Hf": 0.41}}, "Si_O_Si_bridges": 39, "oxygens_on_one_Si": 18, "O_O_bonds": 0}, "structure_from_the_learned_potentials": {"cell_angstrom": [10.5, 10.5, 29.0], "elements": "Si O O O O O O O O O Si O Si O O Si Si Si O O O O Si O O O O O Si O O Si O O O Si Si O O O O O O O O Si O Si O O Si Si Si O Si Si Si Si O O Si O O Si O O O Si O O Si O O O Hf Hf Hf O O Hf Hf O O O O Hf O O O Hf O O Hf O O O Hf O O Hf Hf Hf O Hf O O O O Hf O Hf O O O Hf Hf O O O O Hf O Hf O Hf O O O O Hf O O O O O O O Hf O O O O Hf Hf O O O Zr O Y Y O O O O O Zr O O O O Zr Zr Y Y O", "tags": "1011111110001011000010010010010011111100010010001011111110001100110001112112111111112222111212121212212112212222211121222121221212221121112112221111111111111111111111", "positions_angstrom": [[6.479, 8.929, 13.298], [1.604, 3.578, 8.571], [9.008, 1.561, 9.676], [0.913, 1.945, 10.644], [3.315, 0.455, 12.588], [8.238, 9.654, 9.782], [0.752, 4.04, 13.262], [3.988, 6.2, 10.686], [5.074, 0.378, 10.654], [5.848, 6.997, 8.933], [1.526, 3.075, 7.038], [8.261, 9.441, 5.306], [9.804, 1.885, 11.02], [1.726, 1.472, 6.972], [9.657, 8.236, 11.636], [8.006, 4.954, 14.759], [8.939, 3.014, 5.952], [4.393, 4.19, 6.98], [9.164, 0.213, 7.429], [5.529, 4.785, 5.921], [3.201, 1.669, 9.407], [5.599, 0.946, 6.135], [9.341, 0.075, 5.812], [3.632, 4.06, 17.8], [7.541, 5.536, 7.491], [2.897, 3.779, 6.374], [0.014, 9.086, 17.472], [0.413, 10.182, 5.55], [8.28, 0.438, 8.75], [5.092, 2.302, 12.665], [4.138, 5.215, 8.212], [7.196, 8.347, 5.938], [2.609, 3.712, 11.1], [6.05, 10.471, 13.026], [6.734, 3.968, 14.572], [9.963, 4.57, 12.385], [2.076, 8.571, 9.029], [7.578, 6.347, 15.449], [1.435, 9.415, 7.79], [3.192, 10.084, 5.902], [8.231, 4.339, 5.249], [3.9, 4.895, 13.599], [5.116, 2.912, 7.675], [6.744, 0.899, 8.465], [8.254, 7.035, 9.786], [7.1, 5.345, 5.931], [7.702, 2.66, 6.976], [7.386, 6.855, 8.434], [2.769, 9.653, 10.022], [7.171, 6.848, 5.251], [2.13, 2.776, 9.884], [4.316, 6.512, 9.139], [4.386, 8.343, 15.34], [9.317, 3.328, 11.564], [3.914, 0.209, 9.548], [8.252, 8.358, 10.764], [4.852, 0.745, 12.238], [1.708, 10.411, 6.534], [7.702, 8.119, 7.468], [9.097, 1.572, 5.161], [10.335, 9.263, 19.064], [1.677, 7.17, 12.258], [4.488, 10.1, 8.131], [6.295, 1.896, 7.273], [0.906, 7.732, 9.776], [4.404, 6.897, 16.031], [5.653, 8.899, 5.956], [4.717, 10.113, 6.522], [10.487, 3.394, 6.463], [5.278, 9.4, 16.19], [0.423, 7.246, 11.26], [3.236, 7.565, 8.526], [4.792, 6.005, 23.839], [6.368, 3.983, 17.956], [7.358, 7.673, 19.544], [6.231, 9.508, 22.312], [2.536, 4.284, 19.601], [8.861, 5.232, 13.385], [1.225, 0.892, 18.166], [0.036, 2.609, 18.416], [1.338, 7.845, 16.135], [3.782, 5.832, 19.728], [6.568, 2.548, 20.202], [10.17, 8.549, 15.026], [2.35, 6.007, 23.788], [0.981, 2.507, 22.307], [10.043, 9.507, 23.839], [5.116, 0.758, 22.021], [1.041, 4.437, 18.074], [4.888, 2.507, 18.082], [0.92, 0.448, 14.589], [10.365, 7.757, 22.024], [2.95, 7.66, 19.744], [5.117, 7.756, 22.026], [6.486, 5.93, 20.254], [10.366, 4.258, 22.023], [5.295, 9.666, 18.102], [2.35, 2.508, 23.78], [8.611, 0.88, 15.225], [8.897, 4.256, 23.416], [6.234, 2.507, 22.317], [7.541, 4.314, 19.599], [10.043, 6.007, 23.839], [7.643, 0.849, 19.685], [6.356, 0.907, 18.104], [5.116, 4.256, 22.025], [2.392, 0.755, 21.825], [10.143, 6.502, 16.746], [0.982, 6.008, 22.313], [2.351, 9.511, 23.786], [3.644, 4.255, 23.413], [7.602, 2.51, 23.795], [7.644, 4.253, 21.832], [0.642, 2.476, 16.447], [2.016, 1.049, 16.165], [10.227, 6.011, 18.724], [7.644, 0.762, 21.832], [2.859, 2.355, 14.863], [7.643, 7.757, 21.831], [4.792, 9.506, 23.836], [3.644, 0.755, 23.411], [1.151, 2.531, 20.143], [6.231, 6.006, 22.315], [9.522, 4.263, 19.502], [3.646, 7.755, 23.414], [7.601, 9.51, 23.786], [6.596, 9.606, 20.098], [2.394, 4.259, 21.826], [1.184, 9.391, 20.057], [8.896, 7.756, 23.415], [10.045, 2.506, 23.836], [10.365, 0.756, 22.021], [7.462, 8.676, 17.709], [1.764, 6.267, 15.152], [4.792, 2.504, 23.839], [3.688, 2.446, 19.788], [8.125, 6.083, 18.453], [2.566, 0.743, 19.632], [7.602, 6.008, 23.788], [3.686, 0.787, 17.681], [1.226, 6.031, 20.194], [2.394, 7.757, 21.83], [0.981, 9.507, 22.311], [8.897, 0.756, 23.415], [10.422, 5.671, 11.266], [8.975, 4.079, 15.745], [9.402, 0.001, 19.498], [9.521, 10.243, 14.055], [5.255, 7.736, 18.781], [1.713, 1.727, 12.967], [7.557, 2.382, 16.28], [2.865, 9.045, 15.472], [9.883, 0.856, 12.282], [8.569, 2.231, 18.326], [7.758, 8.918, 14.323], [5.131, 8.207, 13.861], [4.772, 3.272, 14.321], [7.044, 8.352, 11.852], [5.318, 2.376, 16.08], [2.069, 7.426, 18.03], [3.749, 9.584, 19.604], [8.577, 7.887, 16.2], [2.823, 5.487, 12.117], [0.688, 4.551, 15.607], [5.0, 5.83, 17.716], [9.529, 7.877, 19.521]]}, "structure_after_r2SCAN": {"cell_angstrom": [10.5, 10.5, 29.0], "elements": "Si O O O O O O O O O Si O Si O O Si Si Si O O O O Si O O O O O Si O O Si O O O Si Si O O O O O O O O Si O Si O O Si Si Si O Si Si Si Si O O Si O O Si O O O Si O O Si O O O Hf Hf Hf O O Hf Hf O O O O Hf O O O Hf O O Hf O O O Hf O O Hf Hf Hf O Hf O O O O Hf O Hf O O O Hf Hf O O O O Hf O Hf O Hf O O O O Hf O O O O O O O Hf O O O O Hf Hf O O O Zr O Y Y O O O O O Zr O O O O Zr Zr Y Y O", "tags": "1011111110001011000010010010010011111100010010001011111110001100110001112112111111112222111212121212212112212222211121222121221212221121112112221111111111111111111111", "positions_angstrom": [[6.678, 8.836, 13.154], [1.604, 3.578, 8.571], [9.014, 1.616, 9.59], [0.99, 1.957, 10.516], [3.584, 0.453, 12.542], [8.303, 9.658, 9.76], [0.886, 4.017, 13.064], [3.929, 6.189, 10.698], [5.212, 0.218, 10.557], [5.848, 6.997, 8.933], [1.526, 3.075, 7.038], [8.261, 9.441, 5.306], [9.883, 1.938, 10.88], [1.726, 1.472, 6.972], [9.748, 8.267, 11.578], [8.235, 4.944, 14.52], [8.939, 3.014, 5.952], [4.393, 4.19, 6.98], [9.164, 0.213, 7.429], [5.529, 4.785, 5.921], [3.327, 1.705, 9.46], [5.599, 0.946, 6.135], [9.341, 0.075, 5.812], [4.207, 4.035, 17.348], [7.541, 5.536, 7.491], [2.897, 3.779, 6.374], [0.685, 9.218, 16.924], [0.413, 10.182, 5.55], [8.28, 0.438, 8.75], [5.444, 2.243, 12.363], [4.138, 5.215, 8.212], [7.196, 8.347, 5.938], [2.696, 3.7, 11.136], [6.28, 10.392, 12.936], [7.029, 3.914, 14.261], [10.117, 4.623, 12.21], [2.128, 8.602, 9.004], [7.673, 6.236, 15.341], [1.435, 9.415, 7.79], [3.192, 10.084, 5.902], [8.231, 4.339, 5.249], [4.204, 4.842, 13.46], [5.116, 2.912, 7.675], [6.744, 0.899, 8.465], [8.351, 7.005, 9.72], [7.1, 5.345, 5.931], [7.702, 2.66, 6.976], [7.386, 6.855, 8.434], [2.771, 9.702, 10.016], [7.171, 6.848, 5.251], [2.238, 2.834, 9.863], [4.313, 6.501, 9.168], [4.585, 8.471, 15.09], [9.431, 3.405, 11.403], [3.964, 0.204, 9.546], [8.358, 8.33, 10.675], [5.108, 0.676, 12.113], [1.708, 10.411, 6.534], [7.702, 8.119, 7.468], [9.097, 1.572, 5.161], [10.915, 9.333, 18.511], [1.826, 7.388, 12.162], [4.488, 10.1, 8.131], [6.295, 1.896, 7.273], [0.923, 7.78, 9.685], [4.221, 7.12, 15.902], [5.653, 8.899, 5.956], [4.717, 10.113, 6.522], [10.487, 3.394, 6.463], [5.679, 9.386, 15.818], [0.571, 7.333, 11.194], [3.29, 7.597, 8.525], [5.382, 5.961, 23.376], [6.9, 3.972, 17.487], [7.942, 7.632, 19.089], [6.821, 9.464, 21.849], [3.106, 4.238, 19.118], [9.037, 5.388, 13.159], [1.819, 0.906, 17.779], [0.52, 2.55, 18.049], [1.762, 7.682, 15.63], [4.282, 5.908, 19.103], [7.09, 2.513, 19.739], [10.54, 8.39, 14.613], [2.941, 5.963, 23.324], [1.571, 2.463, 21.844], [10.633, 9.462, 23.376], [5.706, 0.714, 21.558], [1.597, 4.348, 17.615], [5.441, 2.473, 17.703], [1.161, 0.406, 14.21], [10.955, 7.713, 21.561], [3.24, 7.575, 19.262], [5.708, 7.712, 21.562], [7.084, 5.88, 19.794], [10.957, 4.214, 21.56], [5.862, 9.621, 17.729], [2.941, 2.463, 23.317], [8.915, 0.673, 14.936], [9.487, 4.211, 22.953], [6.824, 2.462, 21.854], [8.127, 4.267, 19.106], [10.633, 5.962, 23.375], [8.198, 0.826, 19.229], [6.922, 0.872, 17.658], [5.707, 4.211, 21.561], [2.982, 0.71, 21.362], [10.624, 6.404, 16.227], [1.572, 5.963, 21.85], [2.941, 9.466, 23.322], [4.234, 4.21, 22.95], [8.192, 2.465, 23.332], [8.235, 4.208, 21.369], [0.861, 2.319, 16.075], [2.338, 0.857, 15.771], [10.83, 6.045, 18.247], [8.234, 0.718, 21.369], [3.116, 2.331, 14.609], [8.234, 7.712, 21.368], [5.382, 9.462, 23.373], [4.235, 0.711, 22.947], [1.727, 2.501, 19.715], [6.821, 5.961, 21.851], [10.11, 4.295, 19.06], [4.236, 7.711, 22.951], [8.191, 9.466, 23.322], [7.152, 9.575, 19.651], [2.984, 4.214, 21.363], [1.724, 9.384, 19.579], [9.486, 7.712, 22.952], [10.635, 2.461, 23.373], [10.955, 0.712, 21.558], [8.133, 8.804, 17.282], [2.091, 6.135, 14.434], [5.382, 2.46, 23.376], [4.236, 2.448, 19.385], [8.738, 6.11, 17.976], [3.173, 0.691, 19.19], [8.192, 5.964, 23.324], [4.274, 0.722, 17.392], [1.776, 5.964, 19.778], [2.984, 7.712, 21.367], [1.572, 9.463, 21.848], [9.487, 0.712, 22.952], [10.69, 5.727, 11.165], [9.314, 4.066, 15.376], [10.027, 0.122, 18.943], [9.823, 10.102, 13.708], [6.094, 7.641, 18.138], [1.947, 1.749, 12.694], [7.998, 2.293, 15.889], [3.121, 9.285, 15.178], [9.946, 0.871, 12.083], [9.023, 2.331, 17.981], [8.015, 8.737, 14.094], [5.306, 8.105, 13.66], [5.083, 3.175, 14.033], [7.122, 8.249, 11.7], [5.742, 2.246, 15.708], [2.131, 7.215, 17.645], [4.256, 9.363, 19.099], [8.949, 7.772, 15.818], [2.835, 5.545, 12.279], [1.051, 4.412, 15.286], [5.562, 5.821, 17.114], [10.124, 7.95, 18.974]]}, "run_times": ["melt and quench of 2 cells with the learned potential PET-MAD, 64 runs (166 atoms): 2,063 to 6,118 s each on 4 vCPUs (AMD EPYC, Intel Xeon).", "r²SCAN relaxation, 128 runs (166 atoms): 125 to 1,102 s each on 16 vCPUs (AMD EPYC, Intel Xeon).", "HSE06 single point, 4 runs (166 atoms): 423 to 1,475 s each on 16 vCPUs (AMD EPYC, Intel Xeon)."]}